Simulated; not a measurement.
{"formula": "Rb3Tb2DyTe6", "space_group": "C2/m", "property": "effective masses", "method": {"name": "r²SCAN+rVV10 without spin–orbit coupling or phonons, as the bare bands' conductivity masses, averaged over each edge's carriers at 300 K", "program": "Our DFT code and BoltzTraP2 26.3.1", "known_error": "We have no test with 4f electrons in the core, and in our tests against HSE06 with spin–orbit coupling, r²SCAN's mean masses were 8% off for the electrons of 12 semiconductors and 13% off for the holes of nine, which were mostly too light."}, "notes": ["A carrier's mass is the harmonic mean over directions.", "The distance to the next band is the least at one k-point, among the states within 0.1 eV of the edge.", "Spin–orbit coupling on its heavy atoms can change the masses markedly.", "Real 4f levels, which are left out, can lie within the gap, and then take the place of a band edge.", "Spin–orbit coupling splits a degenerate valence top, and can make the holes' density-of-states mass lighter.", "Coordinates of k are in the reciprocal axes of the conventional cell.", "The remaining notes are on the crystal's structure and ground state.", "Tb and Dy are calculated as trivalent, with their 4f electrons held in the core, so those moments and levels are left out. Their PAW files are pslibrary's, regenerated with an added f projector that was set by agreement with VASP.", "The gap in r²SCAN+rVV10 is typically 20 to 30% too narrow, by our tests.", "With spin–orbit coupling a gap in r²SCAN+rVV10 is usually too narrow, so it needn't be nearer the real one than the gap without.", "The ground state's values with spin–orbit coupling are our DFT code's without it, plus the changes that VASP finds in r²SCAN, since our DFT code can't add it with our PAW files that hold 4f electrons in the core."], "caution": "Some of these results are doubtful; see the notes after them.", "structure": {"cell": {"a": 7.771, "b": 13.46, "c": 8.824, "beta": 107.07}, "sites": [["Rb", "2a", 0, 0, 0], ["Rb", "4g", 0, 0.3329, 0], ["Tb", "4h", 0, 0.1666, 0.5], ["Dy", "2d", 0, 0.5, 0.5], ["Te", "4i", 0.2352, 0, 0.7023], ["Te", "8j", 0.2335, 0.3339, 0.7021]], "relaxed_in": "r²SCAN+rVV10", "starting_structure": "a calculated one from the Alexandria database"}, "values": {"electron_mass_mₑ": 0.48, "electron_masses_by_direction_mₑ": {"along a": 0.41, "along b": 0.41, "normal to the ab plane": 0.71}, "electron_density_of_states_mass_mₑ": 1.3, "effective_density_of_conduction_states_at_300_K_per_cm3": 3.8e+19, "conduction_bottom_at": "zone-boundary point k = (0, 1, 0)", "distance_to_the_next_conduction_band_eV": 0.21, "hole_mass_mₑ": 0.52, "hole_masses_by_direction_mₑ": {"along b": 0.37, "along a": 0.37, "normal to the ab plane": 2.5}, "hole_density_of_states_mass_mₑ": 1.0, "effective_density_of_valence_states_at_300_K_per_cm3": 2.7e+19, "valence_top_at": "Γ", "distance_to_the_next_valence_band_eV": 0.0}, "ground_state": {"method": "r²SCAN+rVV10", "program": "our DFT code", "energy_above_hull_meV_per_atom": 0, "magnetic_order_without_4f_moments": "none"}, "notes_on_the_results": {"notes": ["Two bands meet at the valence top.", "HSE06 puts the conduction bottom at zone-boundary point k = (0.5, 0.5, −0.5), so the electrons' masses may differ from these.", "The remaining notes are on the crystal's structure and ground state.", "The ground state's band edges weren't searched for again with spin–orbit coupling, so its gap with that may be too wide."]}, "run_times": {"this_property": ["Our DFT code, r²SCAN+rVV10 single point with band energies, 6 runs (12 atoms, 3×3×3 k-mesh): from 9 s (bands at 42 k-points) to 63 s (bands at 260 k-points) on 16 vCPUs, summing to 3.8 min.", "BoltzTraP2, band interpolation and Boltzmann transport (12 atoms, 6 bands, 794 irreducible k-points): 22 s on 4 vCPUs (Intel Xeon).", "Together these used 61 vCPU-minutes."]}}